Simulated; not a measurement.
{"formula": "Mg5Pd", "space_group": "P-62m", "property": "plasma frequency and Fermi velocity", "method": {"name": "r²SCAN", "program": "The DFT code and BoltzTraP2 26.3.1", "known_error": "In our tests on 28 metals, its plasma frequencies missed the measured ones by 13% in the median and were mostly too high, most of all in the magnets Fe and FeSn, at 1.7 and 2.6 times the measured."}, "notes": ["BoltzTraP2 interpolated the bands from 160 irreducible k-points. The sums over the Fermi surface are at 300 K, without spin–orbit coupling. The plasma frequency is Drude's, unscreened. All electrons are taken to have one mean free path λ, which isn't calculated. Correlations that make electrons heavier are left out."], "caution": "The crystal's structure or ground state is in some doubt; see the notes after the results.", "structure": {"cell": {"a": 5.287, "c": 4.817}, "sites": [["Mg", "2c", "1/3", "2/3", 0], ["Mg", "3g", 0.3139, 0, 0.5], ["Pd", "1a", 0, 0, 0]], "relaxed_in": "r²SCAN", "starting_structure": "a calculated one from the Materials Project"}, "values": {"plasma_frequency_eV": 6.8, "rms_fermi_velocity_1e5_m_per_s": 9.79, "resistivity_times_mean_free_path_1e-16_ohm_m2": 10.9, "lowest_plasma_frequency_eV": 6.77, "highest_plasma_frequency_eV": 6.82, "resistivity_times_mean_free_path_along_best_axis_1e-16_ohm_m2": 10.8, "resistivity_times_mean_free_path_along_worst_axis_1e-16_ohm_m2": 11.0}, "ground_state": {"method": "r²SCAN", "program": "dft", "energy_above_hull_meV_per_atom": 61, "magnetic_order": "none"}, "notes_on_the_results": {"notes": ["The plasma frequency is 6.82 eV in the ab plane and 6.77 along c, with a root mean square of 6.80. On their own k-mesh, these sums have 0.36 states per eV and atom at the Fermi level.", "The resistivity times λ is 10.8 × 10⁻¹⁶ Ω m² in the ab plane and 11.0 along c, with a harmonic mean of 10.9.", "The remaining notes are on the crystal's structure and ground state.", "Another structure of this formula, one from Alexandria in space group P4/mmm, lies 23 meV per atom below the crystal."]}, "run_times": {"this_property": ["r²SCAN single point with band energies, 2 runs (6 atoms, 8×8×8 k-mesh): 15 s (bands at 72 k-points) and 15 s (bands at 160 k-points) on 4 vCPUs (Intel Xeon).", "r²SCAN single point with band energies (6 atoms, 8×8×8 k-mesh, bands at 320 k-points): 6 s on 16 vCPUs (AMD EPYC).", "BoltzTraP2, band interpolation and Boltzmann transport, 2 runs (6 atoms, 4 bands): 13 s (72 irreducible k-points) and 13 s (160 irreducible k-points) on 4 vCPUs (AMD EPYC).", "Together these used 5.3 vCPU-minutes."]}}